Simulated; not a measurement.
{"formula": "Rh2Al8Ge", "space_group": "C2/m", "property": "optical response and colour of a metal", "method": {"name": "r²SCAN", "program": "dft", "known_error": "In our tests on 21 metals, its reflectance near 633 nm missed the measured one by 4 percentage points in the median, but by 19 to 28 in copper, TiN and AuAl₂, and in an earlier test by 38 in VN."}, "notes": ["The spectrum is that of independent particles, without local fields or spin–orbit coupling. The free electrons' damping isn't calculated, but taken as 0.1 eV. The transitions between bands are smeared by 0.1 eV, and their lifetimes, which would smooth peaks and dips, are left out.", "A reflectance is a flat surface's at normal incidence, and the colour is that of its mirror reflection in daylight. They and ε are means over polarisations. The film is free-standing and has that mean ε, and the sunlight is AM1.5G. The sphere is far smaller than the wavelength, and a value for a range is a mean over photon energy.", "The lowest plasmon is taken as the first energy at which ε₁ rises through zero with an ε₂ under 2, or under 5 if that zero is sharp. The strongest peak of energy loss can lie far higher. Over 8 eV ε₁ often grazes zero, so the plasmon can be many eV wide, and another zero could have counted. Its energy hasn't been tested against measurement."], "structure": {"cell": {"a": 6.954, "b": 14.092, "c": 4.721, "beta": 132.53}, "sites": [["Rh", "4g", 0, 0.3431, 0], ["Al", "4h", 0, 0.1041, 0.5], ["Al", "4i", 0.4455, 0, 0.6963], ["Al", "8j", 0.2468, 0.3145, 0.75], ["Ge", "2a", 0, 0, 0]], "relaxed_in": "r²SCAN", "starting_structure": "a calculated one from the Alexandria database"}, "values": {"unscreened_plasma_energy_of_free_electrons_eV": 4.57, "least_unscreened_plasma_energy_over_polarisations_eV": 4.13, "polarisation_of_plasmon_and_onset": "in the direction in which the crystal conducts best", "lowest_plasmon_eV": 17.65, "interband_onset_eV": null, "reflectance_percent": {"450 nm": 62, "550 nm": 59, "633 nm": 60, "650 nm": 60}, "permittivity_at_633_nm": {"ε1": 6.2, "ε2": 37}, "interband_ε2": {"0.5 eV": 44, "0.75 eV": 26, "1 eV": 28, "1.25 eV": 30, "1.5 eV": 31, "2 eV": 36, "3 eV": 25, "5 eV": 9.5}, "colour_CIELAB": {"L*": 82, "a*": 1, "b*": -2, "C*": 2}, "sunlight_absorbed_by_an_opaque_piece_percent": 40, "daylight_through_a_10_nm_film_percent": 13, "width_of_hyperbolic_range_eV": 0.0, "absorption_of_a_small_sphere_in_water_um2_per_um3": {"400 to 700 nm": 8.4, "700 to 1350 nm": 3.7}, "mean_interband_ε2_from_800_to_2500_nm": 30}, "ground_state": {"method": "r²SCAN", "program": "dft", "energy_above_hull_meV_per_atom": 80, "magnetic_order": "none"}, "notes_on_the_results": {"notes": ["The free electrons' plasma energy is 4.57 eV (5.1 perpendicular to the bc plane, 4.4 along b and 4.1 along c). The plasmon is given for light polarised in the direction in which the crystal conducts best. That polarisation's ε₁ first rises through zero at 1.04 eV, but with an ε₂ of 23 that is too damped to count as a plasmon. The lowest zero that is sharp, or has little loss, is the plasmon at 17.65 eV.", "Up to 8 eV, the mean ε₂ of the transitions between bands has a local peak of 36 at 1.9 eV. For light polarised in the direction in which the crystal conducts best, the ε₂ of the transitions between bands is already over 1 at 0.3 eV, the lowest energy that is looked at, so no onset is given. A clear window, in which it stays under 1 just above the plasmon, is looked for only where the plasmon lies under 5 eV.", "At 633 nm, by axis, ε is 2.0 + 43i along b, 6.2 + 39i at 18° from c and 10 + 28i at 61° from a. Depending on the polarisation, the reflectance runs from 54 to 65%, a contrast of 10 points by the unrounded values.", "The absorption of a small sphere of it in water has no strong, clear peak between 0.5 and 5 eV, but rises to 51 μm² per μm³ by 5 eV. The sphere's plasmon needs ε₁ near −3.5 and a small ε₂.", "From 2.00 eV to 2.70 eV, ε₁ is negative for one polarisation and positive for another, and that is the widest of several such stretches. But to count as hyperbolic it has to be larger in size than ε₂ in both, and no such range is 0.05 eV wide. Within that stretch it comes nearest at 2.52 eV, where ε is −4.3 + 30i along b and 4.6 + 32i at 65° from c."]}, "run_times": {"this_property": ["r²SCAN single point with independent-particle optics (11 atoms, 360 k-points, 180-point k-mesh for the optics, 99 bands, k·p interpolation between the k-points): 35 s on 16 vCPUs (AMD EPYC)."]}}